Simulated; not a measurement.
{"formula": "C9H16O4", "space_group": "P-1", "property": "band gap under pressure", "method": {"name": "r²SCAN+rVV10, from cells of slightly less and more volume with the shape and atoms relaxed, at 0 K", "program": "dft", "known_error": "In our tests of r²SCAN on nine mostly stiff crystals without moments, the gap's dE/d ln V was on average 1.0 eV from the measured one and its dE/dP 7 meV per GPa, though a soft crystal's error per GPa can be many times that."}, "notes": ["Its molecules, chains or layers are only weakly bound to one another, so the modulus, and any slope per GPa, is rough.", "The remaining notes are on the crystal's structure and ground state.", "In a crystal of molecules, the gap in r²SCAN+rVV10 was typically 35 to 45% narrower than by G₀W₀ in our tests."], "caution": "Some of these results are doubtful; see the notes after them.", "structure": {"cell": {"a": 7.225, "b": 7.789, "c": 8.418, "alpha": 89.65, "beta": 106.69, "gamma": 90.89}, "sites": [["C", "2i", 0.0121, 0.2658, 0.363], ["C", "2i", 0.0795, 0.1726, 0.2301], ["C", "2i", 0.0809, 0.8366, 0.9286], ["C", "2i", 0.174, 0.8109, 0.6128], ["C", "2i", 0.2304, 0.7038, 0.4828], ["C", "2i", 0.267, 0.9108, 0.913], ["C", "2i", 0.3326, 0.8181, 0.7782], ["C", "2i", 0.4103, 0.7669, 0.4411], ["C", "2i", 0.4597, 0.6635, 0.3093], ["H", "2i", 0.0125, 0.5995, 0.6737], ["H", "2i", 0.1271, 0.2639, 0.4804], ["H", "2i", 0.1149, 0.0394, 0.269], ["H", "2i", 0.11, 0.7003, 0.3689], ["H", "2i", 0.1357, 0.3494, 0.9389], ["H", "2i", 0.1462, 0.9434, 0.5667], ["H", "2i", 0.2067, 0.235, 0.2092], ["H", "2i", 0.2405, 0.0457, 0.8767], ["H", "2i", 0.2515, 0.5711, 0.5272], ["H", "2i", 0.3083, 0.459, 0.0486], ["H", "2i", 0.3762, 0.906, 0.033], ["H", "2i", 0.3746, 0.6871, 0.819], ["H", "2i", 0.3593, 0.336, 0.8254], ["H", "2i", 0.3984, 0.901, 0.4002], ["H", "2i", 0.4614, 0.8847, 0.7643], ["H", "2i", 0.4626, 0.2382, 0.45], ["O", "2i", 0.0628, 0.7863, 0.0618], ["O", "2i", 0.2466, 0.422, 0.9344], ["O", "2i", 0.385, 0.5247, 0.2587], ["O", "2i", 0.403, 0.2624, 0.7434]], "relaxed_in": "r²SCAN+rVV10", "starting_structure": "a measured one from the Crystallography Open Database"}, "values": {"gap_slope_with_pressure_meV_per_GPa": -19.5, "gap_slope_with_log_volume_eV": 0.26, "least_direct_gap_slope_with_log_volume_eV": 0.44, "hydrostatic_bulk_modulus_GPa": 13.5}, "ground_state": {"method": "r²SCAN+rVV10", "program": "dft", "energy_above_hull_meV_per_atom": 95, "band_gap_eV": 4.29, "magnetic_order": "none"}, "notes_on_the_results": {"notes": ["With 2% less and more volume (steps of 0.02 in ln V), and the shape and atoms relaxed, the pressure changes by +0.29 and −0.25 GPa, which is a bulk modulus of 13.5 GPa. Each 1% of volume changes a by 0.37%, b by 0.48% and c by 0.10%, and the angles too.", "The r²SCAN+rVV10 gap changes by −5 meV when squeezed and by +5 meV when stretched, so dE/d ln V is 0.26 eV and dE/dP is −19.5 meV per GPa.", "The least direct gap changes by −9 meV when squeezed and by +9 meV when stretched, so its dE/d ln V is 0.44 eV and its dE/dP is −32.6 meV per GPa.", "A slope of under 1 eV in the volume is within the method's error, so even its sign is unsure.", "The remaining notes are on the crystal's structure and ground state.", "Its volume ends 6% smaller than in the measured structure from which it began. The calculation leaves out thermal and zero-point expansion."]}, "run_times": {"this_property": ["r²SCAN+rVV10 relaxation in a fixed cell, 11 runs (58 atoms, 80 k-points): from 15 s (1 step) to 94 s (9 steps) on 16 vCPUs (Intel Xeon), summing to 9.9 min.", "r²SCAN+rVV10 single point with band energies, 3 runs (58 atoms, 24 k-points): from 13 s to 26 s (both of those: bands at 53 k-points) on 16 vCPUs (Intel Xeon), summing to 54 s.", "Together these used 2.9 vCPU-hours."]}}